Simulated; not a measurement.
{"formula": "Y5Bi4P", "space_group": "I4/m", "property": "plasma frequency and Fermi velocity", "method": {"name": "r²SCAN+rVV10", "program": "The DFT code and BoltzTraP2 26.3.1", "known_error": "In our tests on 28 metals, its plasma frequencies missed the measured ones by 13% in the median and were mostly too high, most of all in the magnets Fe and FeSn, at 1.7 and 2.6 times the measured."}, "notes": ["BoltzTraP2 interpolated the bands from 282 irreducible k-points. The sums over the Fermi surface are at 300 K, without spin–orbit coupling. The plasma frequency is Drude's, unscreened. All electrons are taken to have one mean free path λ, which isn't calculated. Correlations that make electrons heavier are left out."], "structure": {"cell": {"a": 9.742, "c": 6.197}, "sites": [["Y", "2a", 0, 0, 0], ["Y", "8h", 0.2201, 0.4034, 0], ["Bi", "8h", 0.0933, 0.697, 0], ["P", "2b", 0, 0, 0.5]], "relaxed_in": "r²SCAN+rVV10", "starting_structure": "a calculated one from the Alexandria database"}, "values": {"plasma_frequency_eV": 2.2, "rms_fermi_velocity_1e5_m_per_s": 6.61, "resistivity_times_mean_free_path_1e-16_ohm_m2": 68.9, "lowest_plasma_frequency_eV": 2.18, "highest_plasma_frequency_eV": 2.2, "resistivity_times_mean_free_path_along_best_axis_1e-16_ohm_m2": 67.8, "resistivity_times_mean_free_path_along_worst_axis_1e-16_ohm_m2": 71.3}, "ground_state": {"method": "r²SCAN+rVV10", "program": "dft", "energy_above_hull_meV_per_atom": 50, "magnetic_order": "none"}, "notes_on_the_results": {"notes": ["The plasma frequency is 2.20 eV in the ab plane and 2.18 along c, with a root mean square of 2.20. On their own k-mesh, these sums have 0.12 states per eV and atom at the Fermi level.", "The resistivity times λ is 67.8 × 10⁻¹⁶ Ω m² in the ab plane and 71.3 along c, with a harmonic mean of 68.9.", "The remaining notes are on the crystal's structure and ground state.", "Spin–orbit coupling takes the ground state's density of states at the Fermi level from 0.13 to 0.16 per eV per atom."]}, "run_times": {"this_property": ["r²SCAN+rVV10 single point with band energies, 5 runs (10 atoms, 160 k-points): from 8 s (bands at 42 k-points) to 21 s (bands at 320 k-points) on 16 vCPUs (AMD EPYC), summing to 78 s.", "BoltzTraP2, band interpolation and Boltzmann transport, 3 runs (10 atoms): from 6 s (6 bands, 282 irreducible k-points) to 7 s (6 bands, 112 irreducible k-points) on 4 vCPUs (AMD EPYC), summing to 20 s.", "Together these used 22 vCPU-minutes."]}}